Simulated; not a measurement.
{"material": "amorphous Al₀.₆Ti₀.₄O₁.₇ on GaN", "family": "amorphous insulators on GaN and silicon carbide", "design": {"channel": "GaN", "host": "Al", "guest": "Ti", "share": 0.4, "nitrogen": 0}, "what": "one periodic stack of partly crystallised Al₀.₆Ti₀.₄O₁.₇ and GaN(0001), with two interfaces", "formula": "Al26Ga120Ti17H18N120O82", "method": "Quenched from the melt with the learned potential PET-MAD, and partly relaxed in r²SCAN with the channel's inner planes held. The barriers use this stack's line-up, HSE06 edges for the channel, and dielectric-dependent PBE0 edges for the vibrating glass. The channel is two mirrored halves, whose backs are capped with hydrogen and face each other across a gap.", "check_against_measurements": {"summary": "Barriers for holes were compared with 18 photoemission values from three groups, mostly of simple oxides on GaN. A change of insulator within one group's values was 0.63 eV off, against 1.03 eV for predicting no change, but among the metal oxides alone it was hardly better than predicting no change. Barriers for electrons failed the same check (1.6 eV off, no better than no change), and oxynitrides, the interface's own dipole and the other properties are unchecked.", "properties": {"barrier for holes": {"bar": "missed, with an error in a change of 0.63 eV, where 0.5 was allowed and predicting no change gives 1.03", "least_change_taken_as_resolved": "0.65 eV"}}, "failed": {"barrier for electrons": "an error in a change of 1.63 eV, against a bar of 0.50 and 1.60 for predicting no change"}}, "known_limit": "Against 12 measured cases on GaN and SiC, ten of this method's conduction edges were within about 0.8 eV, as often high as low. MgO's was about 3 eV too low, and that of an oxide of Al and Ti 1.5 eV too high. So a change in the barrier for electrons between insulators was no better than predicting none.", "caveats": ["By our own rule, a cell is partly crystallised if its cations' strongest Bragg peak is over half a perfect crystal's. Glassy ones have 0.15 to 0.4 of it, and some lie between.", "The hybrid's gaps of these glasses can miss those of real films by about 2 eV either way. Silica's is 9.9 eV against a measured 8.9 (Afanas'ev and Stesmans, 2000), and MgO's barriers on GaN are 2.3 eV for holes and 0.1 for electrons, against a measured 1.2 and 2.8 (Supardan and colleagues, 2019)."], "why_null": "On GaN, this method put the conduction edge about 3 eV too low for MgO, and 1.5 eV too high for an oxide of Al and Ti, so it gives no barrier for electrons for insulators like those.", "against_photoemission": "This very pair wasn't compared. In the check's Al₀.₆₄Ti₀.₃₆O₁.₆₈ on GaN, the insulator's conduction edge over the channel's valence edge is 1.55 eV above one group's measured value, and the barrier for holes is 0.66 eV above one group's measured value. This design may miss by another amount.", "quench_ps": 13.8, "partly_crystallised": true, "strongest_bragg_peak_of_the_cations": 0.559, "barriers_ev": {"electrons": null, "holes": 1.455}, "r2scan_gap_at_one_k_point_ev": 1.868, "largest_force_left_ev_angstrom": 0.074, "structure_from_learned_potential": {"lattice_angstrom": [[9.567, 5.524, 0.0], [-9.567, 5.524, 0.0], [0.0, 0.0, 45.735]], "sites_fractional": [["Ga", 0.9949, 0.4952, 0.6132], ["Ga", 0.1623, 0.8308, 0.6129], ["Ga", 0.9942, 0.99, 0.6153], ["Ga", 0.1687, 0.3353, 0.6132], ["Ga", 0.3329, 0.6626, 0.6131], ["Ga", 0.3313, 0.1661, 0.6138], ["Ga", 0.4955, 0.4973, 0.6169], ["Ga", 0.6625, 0.8314, 0.6131], ["Ga", 0.4994, 0.9976, 0.6117], ["Ga", 0.6645, 0.3334, 0.6157], ["Ga", 0.833, 0.6642, 0.6093], ["Ga", 0.8348, 0.1635, 0.6128], ["N", 0.1641, 0.6635, 0.6009], ["N", 0.3311, 0.9979, 0.5992], ["N", 0.1604, 0.162, 0.6015], ["N", 0.3324, 0.4984, 0.5986], ["N", 0.4969, 0.8302, 0.5984], ["N", 0.4977, 0.332, 0.6005], ["N", 0.6629, 0.6641, 0.6004], ["N", 0.8325, 0.9958, 0.5994], ["N", 0.6677, 0.1662, 0.6006], ["N", 0.8307, 0.4942, 0.5978], ["N", 0.0011, 0.8346, 0.5978], ["N", 0.9996, 0.3316, 0.5992], ["Ga", 0.1663, 0.6661, 0.5572], ["Ga", 0.3329, 1.0, 0.5567], ["Ga", 0.1654, 0.1657, 0.5576], ["Ga", 0.3338, 0.4997, 0.5567], ["Ga", 0.4996, 0.8328, 0.5562], ["Ga", 0.5001, 0.3338, 0.5577], ["Ga", 0.6647, 0.6657, 0.5572], ["Ga", 0.8336, 0.9993, 0.5568], ["Ga", 0.6674, 0.1677, 0.5573], ["Ga", 0.8328, 0.4982, 0.5561], ["Ga", 0.0007, 0.8345, 0.5559], ["Ga", 0.0004, 0.3334, 0.5567], ["N", 0.0, 0.5, 0.5427], ["N", 0.1667, 0.8333, 0.5427], ["N", 0.0, 0.0, 0.5427], ["N", 0.1667, 0.3333, 0.5427], ["N", 0.3333, 0.6667, 0.5427], ["N", 0.3333, 0.1667, 0.5427], ["N", 0.5, 0.5, 0.5427], ["N", 0.6667, 0.8333, 0.5427], ["N", 0.5, 0.0, 0.5427], ["N", 0.6667, 0.3333, 0.5427], ["N", 0.8333, 0.6667, 0.5427], ["N", 0.8333, 0.1667, 0.5427], ["Ga", 0.0, 0.5, 0.4999], ["Ga", 0.1667, 0.8333, 0.4999], ["Ga", 0.0, 0.0, 0.4999], ["Ga", 0.1667, 0.3333, 0.4999], ["Ga", 0.3333, 0.6667, 0.4999], ["Ga", 0.3333, 0.1667, 0.4999], ["Ga", 0.5, 0.5, 0.4999], ["Ga", 0.6667, 0.8333, 0.4999], ["Ga", 0.5, 0.0, 0.4999], ["Ga", 0.6667, 0.3333, 0.4999], ["Ga", 0.8333, 0.6667, 0.4999], ["Ga", 0.8333, 0.1667, 0.4999], ["N", 0.1667, 0.6667, 0.4859], ["N", 0.3333, 1.0, 0.4859], ["N", 0.1667, 0.1667, 0.4859], ["N", 0.3333, 0.5, 0.4859], ["N", 0.5, 0.8333, 0.4859], ["N", 0.5, 0.3333, 0.4859], ["N", 0.6667, 0.6667, 0.4859], ["N", 0.8333, 1.0, 0.4859], ["N", 0.6667, 0.1667, 0.4859], ["N", 0.8333, 0.5, 0.4859], ["N", 0.0, 0.8333, 0.4859], ["N", 1.0, 0.3333, 0.4859], ["Ga", 0.1667, 0.6667, 0.4431], ["Ga", 0.3333, 1.0, 0.4431], ["Ga", 0.1667, 0.1667, 0.4431], ["Ga", 0.3333, 0.5, 0.4431], ["Ga", 0.5, 0.8333, 0.4431], ["Ga", 0.5, 0.3333, 0.4431], ["Ga", 0.6667, 0.6667, 0.4431], ["Ga", 0.8333, 1.0, 0.4431], ["Ga", 0.6667, 0.1667, 0.4431], ["Ga", 0.8333, 0.5, 0.4431], ["Ga", 0.0, 0.8333, 0.4431], ["Ga", 1.0, 0.3333, 0.4431], ["N", 0.0, 0.5, 0.4291], ["N", 0.1667, 0.8333, 0.4291], ["N", 0.0, 0.0, 0.4291], ["N", 0.1667, 0.3333, 0.4291], ["N", 0.3333, 0.6667, 0.4291], ["N", 0.3333, 0.1667, 0.4291], ["N", 0.5, 0.5, 0.4291], ["N", 0.6667, 0.8333, 0.4291], ["N", 0.5, 0.0, 0.4291], ["N", 0.6667, 0.3333, 0.4291], ["N", 0.8333, 0.6667, 0.4291], ["N", 0.8333, 0.1667, 0.4291], ["Ga", 0.0, 0.5, 0.3863], ["Ga", 0.1667, 0.8333, 0.3863], ["Ga", 0.0, 0.0, 0.3863], ["Ga", 0.1667, 0.3333, 0.3863], ["Ga", 0.3333, 0.6667, 0.3863], ["Ga", 0.3333, 0.1667, 0.3863], ["Ga", 0.5, 0.5, 0.3863], ["Ga", 0.6667, 0.8333, 0.3863], ["Ga", 0.5, 0.0, 0.3863], ["Ga", 0.6667, 0.3333, 0.3863], ["Ga", 0.8333, 0.6667, 0.3863], ["Ga", 0.8333, 0.1667, 0.3863], ["N", 0.1667, 0.6667, 0.3723], ["N", 0.3333, 1.0, 0.3723], ["N", 0.1667, 0.1667, 0.3723], ["N", 0.3333, 0.5, 0.3723], ["N", 0.5, 0.8333, 0.3723], ["N", 0.5, 0.3333, 0.3723], ["N", 0.6667, 0.6667, 0.3723], ["N", 0.8333, 1.0, 0.3723], ["N", 0.6667, 0.1667, 0.3723], ["N", 0.8333, 0.5, 0.3723], ["N", 0.0, 0.8333, 0.3723], ["N", 1.0, 0.3333, 0.3723], ["H", 0.3333, 1.0, 0.35], ["H", 0.1667, 0.1667, 0.35], ["H", 0.3333, 0.5, 0.35], ["H", 0.5, 0.8333, 0.35], ["H", 0.6667, 0.6667, 0.35], ["H", 0.6667, 0.1667, 0.35], ["H", 0.8333, 0.5, 0.35], ["H", 0.0, 0.8333, 0.35], ["H", 1.0, 0.3333, 0.35], ["Ga", 0.9986, 0.4969, 0.0028], ["Ga", 0.1643, 0.8269, 0.001], ["Ga", 0.003, 0.9964, 0.002], ["Ga", 0.1656, 0.3325, 0.9979], ["Ga", 0.3297, 0.6635, 0.9994], ["Ga", 0.3399, 0.1644, 0.9988], ["Ga", 0.4973, 0.4893, 0.9965], ["Ga", 0.6675, 0.8305, 0.0017], ["Ga", 0.4973, 0.9949, 0.9993], ["Ga", 0.6692, 0.333, 0.0028], ["Ga", 0.8335, 0.6645, 0.0011], ["Ga", 0.8345, 0.1617, 0.0009], ["N", 0.1656, 0.6623, 0.0152], ["N", 0.3311, 0.9941, 0.014], ["N", 0.1714, 0.1677, 0.0121], ["N", 0.3335, 0.4977, 0.0121], ["N", 0.4983, 0.8286, 0.0137], ["N", 0.5003, 0.3291, 0.0153], ["N", 0.6627, 0.6601, 0.0129], ["N", 0.8355, 0.9968, 0.0152], ["N", 0.6662, 0.1612, 0.0134], ["N", 0.8352, 0.4998, 0.0158], ["N", 0.0001, 0.8298, 0.0153], ["N", 0.9991, 0.3299, 0.0145], ["Ga", 0.1672, 0.6666, 0.0573], ["Ga", 0.3332, 0.9998, 0.0565], ["Ga", 0.1684, 0.1679, 0.0559], ["Ga", 0.334, 0.4998, 0.0555], ["Ga", 0.4993, 0.8327, 0.0565], ["Ga", 0.4996, 0.3332, 0.0569], ["Ga", 0.6654, 0.6648, 0.0561], ["Ga", 0.8337, 0.9997, 0.0573], ["Ga", 0.6664, 0.1656, 0.0566], ["Ga", 0.8338, 0.5004, 0.0577], ["Ga", 0.0002, 0.8327, 0.0574], ["Ga", 0.0005, 0.3328, 0.0569], ["N", 0.0, 0.5, 0.0708], ["N", 0.1667, 0.8333, 0.0708], ["N", 0.0, 0.0, 0.0708], ["N", 0.1667, 0.3333, 0.0708], ["N", 0.3333, 0.6667, 0.0708], ["N", 0.3333, 0.1667, 0.0708], ["N", 0.5, 0.5, 0.0708], ["N", 0.6667, 0.8333, 0.0708], ["N", 0.5, 0.0, 0.0708], ["N", 0.6667, 0.3333, 0.0708], ["N", 0.8333, 0.6667, 0.0708], ["N", 0.8333, 0.1667, 0.0708], ["Ga", 0.0, 0.5, 0.1136], ["Ga", 0.1667, 0.8333, 0.1136], ["Ga", 0.0, 0.0, 0.1136], ["Ga", 0.1667, 0.3333, 0.1136], ["Ga", 0.3333, 0.6667, 0.1136], ["Ga", 0.3333, 0.1667, 0.1136], ["Ga", 0.5, 0.5, 0.1136], ["Ga", 0.6667, 0.8333, 0.1136], ["Ga", 0.5, 0.0, 0.1136], ["Ga", 0.6667, 0.3333, 0.1136], ["Ga", 0.8333, 0.6667, 0.1136], ["Ga", 0.8333, 0.1667, 0.1136], ["N", 0.1667, 0.6667, 0.1276], ["N", 0.3333, 1.0, 0.1276], ["N", 0.1667, 0.1667, 0.1276], ["N", 0.3333, 0.5, 0.1276], ["N", 0.5, 0.8333, 0.1276], ["N", 0.5, 0.3333, 0.1276], ["N", 0.6667, 0.6667, 0.1276], ["N", 0.8333, 1.0, 0.1276], ["N", 0.6667, 0.1667, 0.1276], ["N", 0.8333, 0.5, 0.1276], ["N", 0.0, 0.8333, 0.1276], ["N", 1.0, 0.3333, 0.1276], ["Ga", 0.1667, 0.6667, 0.1704], ["Ga", 0.3333, 1.0, 0.1704], ["Ga", 0.1667, 0.1667, 0.1704], ["Ga", 0.3333, 0.5, 0.1704], ["Ga", 0.5, 0.8333, 0.1704], ["Ga", 0.5, 0.3333, 0.1704], ["Ga", 0.6667, 0.6667, 0.1704], ["Ga", 0.8333, 1.0, 0.1704], ["Ga", 0.6667, 0.1667, 0.1704], ["Ga", 0.8333, 0.5, 0.1704], ["Ga", 0.0, 0.8333, 0.1704], ["Ga", 1.0, 0.3333, 0.1704], ["N", 0.0, 0.5, 0.1844], ["N", 0.1667, 0.8333, 0.1844], ["N", 0.0, 0.0, 0.1844], ["N", 0.1667, 0.3333, 0.1844], ["N", 0.3333, 0.6667, 0.1844], ["N", 0.3333, 0.1667, 0.1844], ["N", 0.5, 0.5, 0.1844], ["N", 0.6667, 0.8333, 0.1844], ["N", 0.5, 0.0, 0.1844], ["N", 0.6667, 0.3333, 0.1844], ["N", 0.8333, 0.6667, 0.1844], ["N", 0.8333, 0.1667, 0.1844], ["Ga", 0.0, 0.5, 0.2272], ["Ga", 0.1667, 0.8333, 0.2272], ["Ga", 0.0, 0.0, 0.2272], ["Ga", 0.1667, 0.3333, 0.2272], ["Ga", 0.3333, 0.6667, 0.2272], ["Ga", 0.3333, 0.1667, 0.2272], ["Ga", 0.5, 0.5, 0.2272], ["Ga", 0.6667, 0.8333, 0.2272], ["Ga", 0.5, 0.0, 0.2272], ["Ga", 0.6667, 0.3333, 0.2272], ["Ga", 0.8333, 0.6667, 0.2272], ["Ga", 0.8333, 0.1667, 0.2272], ["N", 0.1667, 0.6667, 0.2411], ["N", 0.3333, 1.0, 0.2411], ["N", 0.1667, 0.1667, 0.2411], ["N", 0.3333, 0.5, 0.2411], ["N", 0.5, 0.8333, 0.2411], ["N", 0.5, 0.3333, 0.2411], ["N", 0.6667, 0.6667, 0.2411], ["N", 0.8333, 1.0, 0.2411], ["N", 0.6667, 0.1667, 0.2411], ["N", 0.8333, 0.5, 0.2411], ["N", 0.0, 0.8333, 0.2411], ["N", 1.0, 0.3333, 0.2411], ["H", 0.3333, 1.0, 0.2634], ["H", 0.1667, 0.1667, 0.2634], ["H", 0.3333, 0.5, 0.2634], ["H", 0.5, 0.8333, 0.2634], ["H", 0.6667, 0.6667, 0.2634], ["H", 0.6667, 0.1667, 0.2634], ["H", 0.8333, 0.5, 0.2634], ["H", 0.0, 0.8333, 0.2634], ["H", 1.0, 0.3333, 0.2634], ["O", 0.1061, 0.2371, 0.7957], ["Ti", 0.2717, 0.8859, 0.7283], ["O", 0.3569, 0.8549, 0.828], ["O", 0.6709, 0.4636, 0.9153], ["O", 0.9538, 0.167, 0.9101], ["Al", 0.127, 0.5204, 0.8711], ["O", 0.8269, 0.3406, 0.9166], ["Al", 0.3839, 0.0251, 0.9341], ["O", 0.0045, 0.3094, 0.7055], ["O", 0.2442, 0.1869, 0.8785], ["Al", 0.0062, 0.3288, 0.6678], ["O", 0.6825, 0.8658, 0.9615], ["O", 0.9912, 0.4985, 0.9607], ["O", 0.1318, 0.442, 0.7668], ["Al", 0.3901, 0.0268, 0.826], ["Al", 0.0023, 0.6855, 0.8628], ["Al", 0.6702, 0.5146, 0.8783], ["O", 0.0602, 0.8763, 0.8664], ["O", 0.9898, 0.6648, 0.8216], ["Al", 0.9194, 0.7201, 0.7923], ["O", 0.5123, 0.5159, 0.8745], ["O", 0.1763, 0.7047, 0.8734], ["Ti", 0.9639, 0.6555, 0.7342], ["Ti", 0.5286, 0.8557, 0.9326], ["O", 0.6519, 0.8661, 0.7622], ["O", 0.1697, 0.3675, 0.6534], ["Al", 0.8092, 0.3725, 0.7615], ["Ti", 0.1132, 0.49, 0.7286], ["Al", 0.5294, 0.3233, 0.944], ["O", 0.663, 0.8781, 0.6525], ["Ti", 0.3337, 0.9958, 0.6691], ["O", 0.8605, 0.1515, 0.9608], ["Ti", 0.2548, 0.2164, 0.7847], ["O", 0.4448, 0.7488, 0.8634], ["Al", 0.8921, 0.8523, 0.8754], ["O", 0.3607, 0.6694, 0.6534], ["O", 0.5664, 0.1041, 0.8109], ["O", 0.7767, 0.0056, 0.7052], ["O", 0.1052, 0.4933, 0.9121], ["O", 0.6879, 0.3639, 0.6545], ["O", 0.3591, 0.8576, 0.698], ["O", 0.3182, 0.1375, 0.6538], ["O", 0.0429, 0.0911, 0.7079], ["O", 0.8838, 0.1614, 0.6527], ["O", 0.7238, 0.1417, 0.8673], ["O", 0.6485, 0.3584, 0.8635], ["Ti", 0.3279, 0.3561, 0.8635], ["Ti", 0.9942, 0.3186, 0.9343], ["Al", 0.4542, 0.7707, 0.8241], ["O", 0.895, 0.6264, 0.6959], ["O", 0.0828, 0.8635, 0.7094], ["O", 0.8485, 0.5699, 0.7683], ["Ti", 0.2358, 0.1677, 0.7094], ["O", 0.9448, 0.9316, 0.6565], ["Al", 0.9133, 0.1458, 0.7262], ["O", 0.5201, 0.1882, 0.9155], ["O", 0.4807, 0.9694, 0.9591], ["O", 0.9043, 0.8785, 0.9142], ["O", 0.6296, 0.2757, 0.7605], ["O", 0.337, 0.0673, 0.7061], ["O", 0.4048, 0.8916, 0.9089], ["O", 0.151, 0.6858, 0.7353], ["Al", 0.348, 0.8441, 0.8705], ["Al", 0.9845, 0.4997, 0.823], ["O", 0.9881, 0.9666, 0.9618], ["O", 0.2491, 0.536, 0.7035], ["Ti", 0.8491, 0.9888, 0.9416], ["O", 0.266, 0.475, 0.8773], ["O", 0.8826, 0.6629, 0.6468], ["O", 0.3905, 0.1575, 0.9605], ["O", 0.1385, 0.8011, 0.9609], ["Al", 0.8146, 0.067, 0.8855], ["O", 0.8439, 0.1052, 0.8046], ["Ti", 0.7008, 0.0727, 0.827], ["O", 0.3569, 0.1239, 0.7999], ["Ti", 0.9953, 0.9365, 0.739], ["O", 0.3511, 0.3883, 0.773], ["O", 0.3523, 0.0151, 0.8637], ["O", 0.9528, 0.4928, 0.8618], ["Ti", 0.2591, 0.4597, 0.7975], ["O", 0.8216, 0.6678, 0.869], ["O", 0.3918, 0.9705, 0.7571], ["Al", 0.8286, 0.9929, 0.6691], ["O", 0.4837, 0.6872, 0.9202], ["O", 0.8425, 0.9658, 0.8618], ["O", 0.0408, 0.8234, 0.7633], ["O", 0.9258, 0.0381, 0.7577], ["O", 0.2101, 0.1196, 0.7495], ["Al", 0.0263, 0.8428, 0.9369], ["O", 0.2946, 0.675, 0.9595], ["Al", 0.6857, 0.8428, 0.7271], ["Ti", 0.4832, 0.8139, 0.6752], ["O", 0.9904, 0.6688, 0.9176], ["O", 0.3175, 0.3416, 0.7021], ["O", 0.3169, 0.3506, 0.8261], ["O", 0.8508, 0.6645, 0.9608], ["O", 0.4794, 0.9815, 0.6523], ["O", 0.4671, 0.4976, 0.655], ["O", 0.8898, 0.3695, 0.7977], ["O", 0.6902, 0.3671, 0.9634], ["Al", 0.9643, 0.2616, 0.7841], ["O", 0.9259, 0.4687, 0.7312], ["O", 0.8611, 0.2299, 0.7528], ["O", 0.1275, 0.3393, 0.9586], ["O", 0.4766, 0.4355, 0.9589], ["O", 0.1381, 0.4878, 0.8298], ["O", 0.2068, 0.9695, 0.9191], ["Al", 0.9894, 0.7978, 0.6734], ["O", 0.8465, 0.8207, 0.8011], ["O", 0.631, 0.8925, 0.8204], ["O", 0.6961, 0.9674, 0.9133], ["O", 0.158, 0.8491, 0.6542], ["O", 0.8266, 0.8028, 0.7266], ["O", 0.3978, 0.6293, 0.802], ["Al", 0.4373, 0.6184, 0.886], ["Ti", 0.8307, 0.5173, 0.9384], ["Al", 0.839, 0.506, 0.6662], ["O", 0.9704, 0.4607, 0.6547], ["Al", 0.4988, 0.1302, 0.7751], ["O", 0.5417, 0.7502, 0.7038], ["Ti", 0.1412, 0.6418, 0.939], ["Al", 0.2111, 0.0167, 0.8823], ["Ti", 0.6792, 0.2649, 0.8915], ["Al", 0.7865, 0.927, 0.7872], ["Al", 0.3259, 0.4717, 0.6764]]}, "structure_after_r2scan": {"lattice_angstrom": [[9.567, 5.524, 0.0], [-9.567, 5.524, 0.0], [0.0, 0.0, 45.735]], "sites_fractional": [["Ga", 0.9971, 0.4983, 0.6132], ["Ga", 0.1646, 0.8345, 0.613], ["Ga", 0.9959, 0.993, 0.6152], ["Ga", 0.1708, 0.3383, 0.6131], ["Ga", 0.3352, 0.6656, 0.6131], ["Ga", 0.3347, 0.1694, 0.6128], ["Ga", 0.498, 0.5004, 0.6166], ["Ga", 0.6643, 0.8346, 0.6131], ["Ga", 0.5014, 0.0004, 0.6117], ["Ga", 0.6671, 0.3373, 0.6158], ["Ga", 0.8355, 0.6674, 0.6095], ["Ga", 0.8371, 0.1668, 0.6127], ["N", 0.1662, 0.6668, 0.601], ["N", 0.3332, 0.0001, 0.5989], ["N", 0.1626, 0.1648, 0.6014], ["N", 0.3343, 0.5013, 0.5985], ["N", 0.4989, 0.8331, 0.5985], ["N", 0.5009, 0.3359, 0.6001], ["N", 0.6656, 0.6677, 0.6004], ["N", 0.8346, 0.999, 0.5994], ["N", 0.6698, 0.1693, 0.6007], ["N", 0.8334, 0.4977, 0.5979], ["N", 0.0034, 0.8378, 0.5978], ["N", 0.0016, 0.3347, 0.5991], ["Ga", 0.1666, 0.6666, 0.5573], ["Ga", 0.3332, 0.0001, 0.5566], ["Ga", 0.1656, 0.1661, 0.5576], ["Ga", 0.334, 0.5002, 0.5567], ["Ga", 0.4998, 0.8331, 0.5563], ["Ga", 0.5009, 0.3346, 0.5575], ["Ga", 0.6651, 0.6662, 0.5572], ["Ga", 0.8339, 0.9997, 0.5568], ["Ga", 0.6675, 0.1681, 0.5573], ["Ga", 0.8331, 0.4986, 0.5562], ["Ga", 0.0011, 0.8349, 0.556], ["Ga", 0.0005, 0.3338, 0.5567], ["N", 0.0, 0.5, 0.5427], ["N", 0.1667, 0.8333, 0.5427], ["N", 0.0, 0.0, 0.5427], ["N", 0.1667, 0.3333, 0.5427], ["N", 0.3333, 0.6667, 0.5427], ["N", 0.3333, 0.1667, 0.5427], ["N", 0.5, 0.5, 0.5427], ["N", 0.6667, 0.8333, 0.5427], ["N", 0.5, 0.0, 0.5427], ["N", 0.6667, 0.3333, 0.5427], ["N", 0.8333, 0.6667, 0.5427], ["N", 0.8333, 0.1667, 0.5427], ["Ga", 0.0, 0.5, 0.4999], ["Ga", 0.1667, 0.8333, 0.4999], ["Ga", 0.0, 0.0, 0.4999], ["Ga", 0.1667, 0.3333, 0.4999], ["Ga", 0.3333, 0.6667, 0.4999], ["Ga", 0.3333, 0.1667, 0.4999], ["Ga", 0.5, 0.5, 0.4999], ["Ga", 0.6667, 0.8333, 0.4999], ["Ga", 0.5, 0.0, 0.4999], ["Ga", 0.6667, 0.3333, 0.4999], ["Ga", 0.8333, 0.6667, 0.4999], ["Ga", 0.8333, 0.1667, 0.4999], ["N", 0.1667, 0.6667, 0.4859], ["N", 0.3333, 1.0, 0.4859], ["N", 0.1667, 0.1667, 0.4859], ["N", 0.3333, 0.5, 0.4859], ["N", 0.5, 0.8333, 0.4859], ["N", 0.5, 0.3333, 0.4859], ["N", 0.6667, 0.6667, 0.4859], ["N", 0.8333, 1.0, 0.4859], ["N", 0.6667, 0.1667, 0.4859], ["N", 0.8333, 0.5, 0.4859], ["N", 0.0, 0.8333, 0.4859], ["N", 1.0, 0.3333, 0.4859], ["Ga", 0.1667, 0.6667, 0.4431], ["Ga", 0.3333, 1.0, 0.4431], ["Ga", 0.1667, 0.1667, 0.4431], ["Ga", 0.3333, 0.5, 0.4431], ["Ga", 0.5, 0.8333, 0.4431], ["Ga", 0.5, 0.3333, 0.4431], ["Ga", 0.6667, 0.6667, 0.4431], ["Ga", 0.8333, 1.0, 0.4431], ["Ga", 0.6667, 0.1667, 0.4431], ["Ga", 0.8333, 0.5, 0.4431], ["Ga", 0.0, 0.8333, 0.4431], ["Ga", 1.0, 0.3333, 0.4431], ["N", 0.0, 0.5, 0.4291], ["N", 0.1667, 0.8333, 0.4291], ["N", 0.0, 0.0, 0.4291], ["N", 0.1667, 0.3333, 0.4291], ["N", 0.3333, 0.6667, 0.4291], ["N", 0.3333, 0.1667, 0.4291], ["N", 0.5, 0.5, 0.4291], ["N", 0.6667, 0.8333, 0.4291], ["N", 0.5, 0.0, 0.4291], ["N", 0.6667, 0.3333, 0.4291], ["N", 0.8333, 0.6667, 0.4291], ["N", 0.8333, 0.1667, 0.4291], ["Ga", 0.0, 0.5, 0.3863], ["Ga", 0.1667, 0.8333, 0.3863], ["Ga", 0.0, 0.0, 0.3863], ["Ga", 0.1667, 0.3333, 0.3863], ["Ga", 0.3333, 0.6667, 0.3863], ["Ga", 0.3333, 0.1667, 0.3863], ["Ga", 0.5, 0.5, 0.3863], ["Ga", 0.6667, 0.8333, 0.3863], ["Ga", 0.5, 0.0, 0.3863], ["Ga", 0.6667, 0.3333, 0.3863], ["Ga", 0.8333, 0.6667, 0.3863], ["Ga", 0.8333, 0.1667, 0.3863], ["N", 0.1667, 0.6667, 0.3723], ["N", 0.3333, 1.0, 0.3723], ["N", 0.1667, 0.1667, 0.3723], ["N", 0.3333, 0.5, 0.3723], ["N", 0.5, 0.8333, 0.3723], ["N", 0.5, 0.3333, 0.3723], ["N", 0.6667, 0.6667, 0.3723], ["N", 0.8333, 1.0, 0.3723], ["N", 0.6667, 0.1667, 0.3723], ["N", 0.8333, 0.5, 0.3723], ["N", 0.0, 0.8333, 0.3723], ["N", 1.0, 0.3333, 0.3723], ["H", 0.3333, 1.0, 0.35], ["H", 0.1667, 0.1667, 0.35], ["H", 0.3333, 0.5, 0.35], ["H", 0.5, 0.8333, 0.35], ["H", 0.6667, 0.6667, 0.35], ["H", 0.6667, 0.1667, 0.35], ["H", 0.8333, 0.5, 0.35], ["H", 0.0, 0.8333, 0.35], ["H", 1.0, 0.3333, 0.35], ["Ga", 0.9981, 0.4991, 0.0025], ["Ga", 0.1636, 0.8295, 0.0009], ["Ga", 0.0023, 0.9986, 0.002], ["Ga", 0.1657, 0.3352, 0.9977], ["Ga", 0.3289, 0.6658, 0.9992], ["Ga", 0.3394, 0.1667, 0.9989], ["Ga", 0.4964, 0.4921, 0.9966], ["Ga", 0.667, 0.8333, 0.0014], ["Ga", 0.4967, 0.9975, 0.9992], ["Ga", 0.6688, 0.3357, 0.0024], ["Ga", 0.8332, 0.6672, 0.0007], ["Ga", 0.8347, 0.1646, 0.0008], ["N", 0.1649, 0.6646, 0.0151], ["N", 0.3309, 0.9965, 0.014], ["N", 0.171, 0.17, 0.0121], ["N", 0.3329, 0.5003, 0.0121], ["N", 0.4978, 0.8311, 0.0135], ["N", 0.5003, 0.3316, 0.0151], ["N", 0.6628, 0.663, 0.0127], ["N", 0.835, 0.9992, 0.0151], ["N", 0.6662, 0.164, 0.0131], ["N", 0.8349, 0.5024, 0.0156], ["N", 0.9996, 0.832, 0.0153], ["N", 0.9994, 0.3326, 0.0144], ["Ga", 0.1669, 0.6668, 0.0572], ["Ga", 0.3331, 0.9999, 0.0565], ["Ga", 0.1683, 0.1682, 0.0559], ["Ga", 0.3337, 0.5001, 0.0555], ["Ga", 0.4992, 0.8329, 0.0564], ["Ga", 0.4995, 0.3335, 0.0569], ["Ga", 0.6654, 0.6651, 0.056], ["Ga", 0.8336, 0.9999, 0.0573], ["Ga", 0.6663, 0.166, 0.0565], ["Ga", 0.8337, 0.5008, 0.0576], ["Ga", 1.0, 0.8328, 0.0573], ["Ga", 0.0004, 0.3332, 0.0569], ["N", 0.0, 0.5, 0.0708], ["N", 0.1667, 0.8333, 0.0708], ["N", 0.0, 0.0, 0.0708], ["N", 0.1667, 0.3333, 0.0708], ["N", 0.3333, 0.6667, 0.0708], ["N", 0.3333, 0.1667, 0.0708], ["N", 0.5, 0.5, 0.0708], ["N", 0.6667, 0.8333, 0.0708], ["N", 0.5, 0.0, 0.0708], ["N", 0.6667, 0.3333, 0.0708], ["N", 0.8333, 0.6667, 0.0708], ["N", 0.8333, 0.1667, 0.0708], ["Ga", 0.0, 0.5, 0.1136], ["Ga", 0.1667, 0.8333, 0.1136], ["Ga", 0.0, 0.0, 0.1136], ["Ga", 0.1667, 0.3333, 0.1136], ["Ga", 0.3333, 0.6667, 0.1136], ["Ga", 0.3333, 0.1667, 0.1136], ["Ga", 0.5, 0.5, 0.1136], ["Ga", 0.6667, 0.8333, 0.1136], ["Ga", 0.5, 0.0, 0.1136], ["Ga", 0.6667, 0.3333, 0.1136], ["Ga", 0.8333, 0.6667, 0.1136], ["Ga", 0.8333, 0.1667, 0.1136], ["N", 0.1667, 0.6667, 0.1276], ["N", 0.3333, 1.0, 0.1276], ["N", 0.1667, 0.1667, 0.1276], ["N", 0.3333, 0.5, 0.1276], ["N", 0.5, 0.8333, 0.1276], ["N", 0.5, 0.3333, 0.1276], ["N", 0.6667, 0.6667, 0.1276], ["N", 0.8333, 1.0, 0.1276], ["N", 0.6667, 0.1667, 0.1276], ["N", 0.8333, 0.5, 0.1276], ["N", 0.0, 0.8333, 0.1276], ["N", 1.0, 0.3333, 0.1276], ["Ga", 0.1667, 0.6667, 0.1704], ["Ga", 0.3333, 1.0, 0.1704], ["Ga", 0.1667, 0.1667, 0.1704], ["Ga", 0.3333, 0.5, 0.1704], ["Ga", 0.5, 0.8333, 0.1704], ["Ga", 0.5, 0.3333, 0.1704], ["Ga", 0.6667, 0.6667, 0.1704], ["Ga", 0.8333, 1.0, 0.1704], ["Ga", 0.6667, 0.1667, 0.1704], ["Ga", 0.8333, 0.5, 0.1704], ["Ga", 0.0, 0.8333, 0.1704], ["Ga", 1.0, 0.3333, 0.1704], ["N", 0.0, 0.5, 0.1844], ["N", 0.1667, 0.8333, 0.1844], ["N", 0.0, 0.0, 0.1844], ["N", 0.1667, 0.3333, 0.1844], ["N", 0.3333, 0.6667, 0.1844], ["N", 0.3333, 0.1667, 0.1844], ["N", 0.5, 0.5, 0.1844], ["N", 0.6667, 0.8333, 0.1844], ["N", 0.5, 0.0, 0.1844], ["N", 0.6667, 0.3333, 0.1844], ["N", 0.8333, 0.6667, 0.1844], ["N", 0.8333, 0.1667, 0.1844], ["Ga", 0.0, 0.5, 0.2272], ["Ga", 0.1667, 0.8333, 0.2272], ["Ga", 0.0, 0.0, 0.2272], ["Ga", 0.1667, 0.3333, 0.2272], ["Ga", 0.3333, 0.6667, 0.2272], ["Ga", 0.3333, 0.1667, 0.2272], ["Ga", 0.5, 0.5, 0.2272], ["Ga", 0.6667, 0.8333, 0.2272], ["Ga", 0.5, 0.0, 0.2272], ["Ga", 0.6667, 0.3333, 0.2272], ["Ga", 0.8333, 0.6667, 0.2272], ["Ga", 0.8333, 0.1667, 0.2272], ["N", 0.1667, 0.6667, 0.2411], ["N", 0.3333, 1.0, 0.2411], ["N", 0.1667, 0.1667, 0.2411], ["N", 0.3333, 0.5, 0.2411], ["N", 0.5, 0.8333, 0.2411], ["N", 0.5, 0.3333, 0.2411], ["N", 0.6667, 0.6667, 0.2411], ["N", 0.8333, 1.0, 0.2411], ["N", 0.6667, 0.1667, 0.2411], ["N", 0.8333, 0.5, 0.2411], ["N", 0.0, 0.8333, 0.2411], ["N", 1.0, 0.3333, 0.2411], ["H", 0.3333, 1.0, 0.2634], ["H", 0.1667, 0.1667, 0.2634], ["H", 0.3333, 0.5, 0.2634], ["H", 0.5, 0.8333, 0.2634], ["H", 0.6667, 0.6667, 0.2634], ["H", 0.6667, 0.1667, 0.2634], ["H", 0.8333, 0.5, 0.2634], ["H", 0.0, 0.8333, 0.2634], ["H", 1.0, 0.3333, 0.2634], ["O", 0.1068, 0.2494, 0.7958], ["Ti", 0.2758, 0.8955, 0.7287], ["O", 0.3597, 0.8675, 0.8279], ["O", 0.6699, 0.4739, 0.9152], ["O", 0.9557, 0.177, 0.9097], ["Al", 0.127, 0.5305, 0.8712], ["O", 0.8245, 0.3491, 0.9161], ["Al", 0.3834, 0.0331, 0.9339], ["O", 0.0069, 0.315, 0.7056], ["O", 0.2427, 0.1955, 0.8786], ["Al", 0.0098, 0.3346, 0.668], ["O", 0.6822, 0.8725, 0.9612], ["O", 0.9894, 0.5005, 0.9605], ["O", 0.1342, 0.4537, 0.7667], ["Al", 0.3938, 0.0396, 0.8263], ["Al", 0.0016, 0.6941, 0.863], ["Al", 0.6694, 0.5236, 0.8781], ["O", 0.0598, 0.8858, 0.8663], ["O", 0.9899, 0.6742, 0.8216], ["Al", 0.9193, 0.7282, 0.7923], ["O", 0.5125, 0.5262, 0.8741], ["O", 0.1774, 0.715, 0.8734], ["Ti", 0.9679, 0.6657, 0.7342], ["Ti", 0.5299, 0.866, 0.9323], ["O", 0.6525, 0.8736, 0.7615], ["O", 0.1726, 0.374, 0.6531], ["Al", 0.8125, 0.3831, 0.7612], ["Ti", 0.1151, 0.4995, 0.7282], ["Al", 0.5274, 0.3299, 0.9439], ["O", 0.6647, 0.8846, 0.6523], ["Ti", 0.3383, 0.0063, 0.6692], ["O", 0.8618, 0.1583, 0.9606], ["Ti", 0.2578, 0.2297, 0.7859], ["O", 0.4465, 0.7595, 0.8629], ["Al", 0.8918, 0.8617, 0.8751], ["O", 0.3626, 0.6743, 0.6535], ["O", 0.5697, 0.1141, 0.811], ["O", 0.7808, 0.0127, 0.705], ["O", 0.1033, 0.5002, 0.912], ["O", 0.6904, 0.3714, 0.6545], ["O", 0.3644, 0.8674, 0.6985], ["O", 0.3321, 0.1483, 0.6527], ["O", 0.0497, 0.1002, 0.7089], ["O", 0.8875, 0.1671, 0.6526], ["O", 0.7247, 0.1507, 0.8673], ["O", 0.6476, 0.3673, 0.8634], ["Ti", 0.327, 0.3655, 0.8639], ["Ti", 0.9971, 0.3265, 0.9346], ["Al", 0.4544, 0.7808, 0.8238], ["O", 0.9011, 0.6349, 0.6958], ["O", 0.0864, 0.8702, 0.71], ["O", 0.8526, 0.5784, 0.7682], ["Ti", 0.242, 0.1814, 0.7112], ["O", 0.9468, 0.9373, 0.6566], ["Al", 0.9154, 0.1536, 0.7264], ["O", 0.5186, 0.1973, 0.9153], ["O", 0.4786, 0.9755, 0.959], ["O", 0.9026, 0.8853, 0.9141], ["O", 0.6329, 0.2871, 0.7602], ["O", 0.3379, 0.0769, 0.7061], ["O", 0.4091, 0.9041, 0.9083], ["O", 0.1542, 0.6954, 0.7355], ["Al", 0.3492, 0.8543, 0.8702], ["Al", 0.9847, 0.5095, 0.823], ["O", 0.9869, 0.971, 0.9617], ["O", 0.2482, 0.5437, 0.7026], ["Ti", 0.849, 0.995, 0.9417], ["O", 0.2665, 0.4865, 0.8772], ["O", 0.8886, 0.6695, 0.6468], ["O", 0.3896, 0.164, 0.9604], ["O", 0.137, 0.8052, 0.9608], ["Al", 0.8161, 0.0776, 0.8856], ["O", 0.844, 0.1128, 0.8043], ["Ti", 0.7021, 0.0792, 0.8271], ["O", 0.3637, 0.1392, 0.8006], ["Ti", 0.997, 0.9445, 0.7393], ["O", 0.3519, 0.3991, 0.7731], ["O", 0.3527, 0.0255, 0.8639], ["O", 0.9537, 0.5027, 0.8616], ["Ti", 0.2579, 0.471, 0.7977], ["O", 0.8215, 0.6772, 0.869], ["O", 0.3948, 0.984, 0.7574], ["Al", 0.8299, 0.9984, 0.6688], ["O", 0.4818, 0.6973, 0.9198], ["O", 0.8418, 0.9756, 0.8617], ["O", 0.0414, 0.8315, 0.7636], ["O", 0.9266, 0.0452, 0.7576], ["O", 0.214, 0.13, 0.7511], ["Al", 0.0213, 0.845, 0.9373], ["O", 0.291, 0.6775, 0.9596], ["Al", 0.6885, 0.849, 0.7268], ["Ti", 0.4845, 0.8209, 0.6752], ["O", 0.9888, 0.6742, 0.9173], ["O", 0.3227, 0.3534, 0.7018], ["O", 0.3166, 0.361, 0.8264], ["O", 0.8533, 0.6725, 0.9605], ["O", 0.4807, 0.9855, 0.6522], ["O", 0.4714, 0.506, 0.6547], ["O", 0.8919, 0.3795, 0.7974], ["O", 0.6886, 0.3736, 0.963], ["Al", 0.9641, 0.2706, 0.7842], ["O", 0.9283, 0.4771, 0.7305], ["O", 0.8634, 0.2391, 0.7526], ["O", 0.1309, 0.345, 0.9583], ["O", 0.477, 0.4438, 0.9587], ["O", 0.1382, 0.4972, 0.8296], ["O", 0.2059, 0.9753, 0.9191], ["Al", 0.9936, 0.8051, 0.6735], ["O", 0.8437, 0.8261, 0.8007], ["O", 0.6319, 0.8998, 0.8194], ["O", 0.6982, 0.977, 0.9132], ["O", 0.1628, 0.8606, 0.6542], ["O", 0.8298, 0.81, 0.7259], ["O", 0.3984, 0.6405, 0.8015], ["Al", 0.4381, 0.6288, 0.8855], ["Ti", 0.828, 0.5213, 0.9377], ["Al", 0.8425, 0.5122, 0.6665], ["O", 0.9728, 0.4655, 0.6548], ["Al", 0.5023, 0.1439, 0.7755], ["O", 0.5449, 0.7568, 0.7033], ["Ti", 0.1393, 0.6473, 0.9392], ["Al", 0.2105, 0.0253, 0.8825], ["Ti", 0.677, 0.2714, 0.8911], ["Al", 0.7843, 0.9331, 0.7871], ["Al", 0.3297, 0.4827, 0.6756]]}, "definitions": "The barrier for holes is the channel's valence edge less the insulator's, and that for electrons is the insulator's conduction edge less the channel's. By our own rule, the glass's valence edge passes over one filled level for every 20 anions, which in oxides usually puts it 0.2 to 0.7 eV under the highest, and with nitrogen can put it further. Its conduction edge passes over up to as many empty levels that are spread over fewer than ten atoms.", "run_times": ["r²SCAN and HSE06 on the channel's crystal (4 atoms): 11 s on 16 vCPUs (Intel Xeon).", "melt, quench and vibrations of the glass with PET-MAD, 6 runs (116 atoms): 2,642 to 3,675 s each on 4 vCPUs (AMD EPYC).", "r²SCAN relaxation of the glass in the DFT code, 6 runs (116 atoms): 158 to 396 s each on 16 vCPUs (AMD EPYC, Intel Xeon).", "levels of the glass in the DFT code, once with HSE06 and twice with dielectric-dependent PBE0, 6 runs (116 atoms): 231 to 496 s each on 16 vCPUs (AMD EPYC, Intel Xeon).", "melt and quench of the insulator on the channel with PET-MAD, 10 runs (293 atoms): 660 to 1,867 s each on 16 vCPUs (AMD EPYC, Intel Xeon).", "r²SCAN relaxation of the stack in the DFT code, 10 runs (383 atoms): 359 to 759 s each on 16 vCPUs (AMD EPYC, Intel Xeon)."]}